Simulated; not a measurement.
{"formula": "CaHfTiIr2", "space_group": "I-4m2", "property": "plasma frequency and Fermi velocity", "method": {"name": "r²SCAN", "program": "The DFT code and BoltzTraP2 26.3.1", "known_error": "In our tests on 28 metals, its plasma frequencies missed the measured ones by 13% in the median and were mostly too high, most of all in the magnets Fe and FeSn, at 1.7 and 2.6 times the measured."}, "notes": ["BoltzTraP2 interpolated the bands from 444 irreducible k-points. The sums over the Fermi surface are at 300 K, without spin–orbit coupling. The plasma frequency is Drude's, unscreened. All electrons are taken to have one mean free path λ, which isn't calculated. Correlations that make electrons heavier are left out."], "structure": {"cell": {"a": 4.332, "c": 11.029}, "sites": [["Ca", "2a", 0, 0, 0], ["Hf", "2c", 0, 0.5, 0.25], ["Ti", "2d", 0, 0.5, 0.75], ["Ir", "4e", 0, 0, 0.3826]], "relaxed_in": "r²SCAN", "starting_structure": "a calculated one from the Alexandria database"}, "values": {"plasma_frequency_eV": 3.36, "rms_fermi_velocity_1e5_m_per_s": 3.5, "resistivity_times_mean_free_path_1e-16_ohm_m2": 17.1, "lowest_plasma_frequency_eV": 3.08, "highest_plasma_frequency_eV": 3.87, "resistivity_times_mean_free_path_along_best_axis_1e-16_ohm_m2": 13.7, "resistivity_times_mean_free_path_along_worst_axis_1e-16_ohm_m2": 19.5}, "ground_state": {"method": "r²SCAN", "program": "dft", "energy_above_hull_meV_per_atom": 30, "magnetic_order": "none"}, "notes_on_the_results": {"notes": ["The plasma frequency is 3.08 eV in the ab plane and 3.87 along c, with a root mean square of 3.36. On their own k-mesh, these sums have 0.73 states per eV and atom at the Fermi level.", "The resistivity times λ is 19.5 × 10⁻¹⁶ Ω m² in the ab plane and 13.7 along c, with a harmonic mean of 17.1."]}, "run_times": {"this_property": ["r²SCAN single point with band energies, 4 runs (5 atoms, 512 k-points): from 22 s (bands at 89 k-points) to 51 s (bands at 320 k-points) on 4 vCPUs (AMD EPYC), summing to 2.5 min.", "r²SCAN single point with band energies (5 atoms, 512 k-points, bands at 444 k-points): 13 s on 16 vCPUs (AMD EPYC).", "BoltzTraP2, band interpolation and Boltzmann transport, 3 runs (5 atoms, 4 bands): from 3 s (180 irreducible k-points) to 4 s (444 irreducible k-points) on 4 vCPUs (AMD EPYC), summing to 11 s.", "Together these used 14 vCPU-minutes."]}}